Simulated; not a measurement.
{"formula": "CsEu2Cl5", "space_group": "I4/mcm", "property": "Bader charges", "method": {"name": "r²SCAN+rVV10, with Bader's analysis of the density", "program": "our DFT code", "known_error": "In our tests on over 100 crystals, our DFT code's and VASP's mean charges of an element differed by 0.01 e in the median, and by about 0.3 e at most, in perchlorates, where our DFT code's match a calculation with all the electrons."}, "notes": ["A Bader charge is not an oxidation state: in a salt it's usually smaller, and in an alloy it also counts how the atoms share the space.", "Our own script averages the atoms' charges, and gives any maximum of the density on a bond between two like atoms of a non-metal or metalloid to those atoms.", "The remaining notes are on the crystal's structure and ground state.", "r²SCAN can make the volume of a compound of divalent Eu 5% too small.", "r²SCAN puts europium's filled 4f states too high, so the real gap may be much wider than r²SCAN's.", "r²SCAN+rVV10 can choose the wrong magnetic order, or give one to a crystal that really has none."], "caution": "The crystal's structure or ground state is in some doubt; see the notes after the results.", "values": {"mean_charges_e": {"Cs": 0.87, "Eu": 1.57, "Cl": -0.8}, "mean_basin_volumes_Å3": {"Cs": 36.1, "Eu": 19.5, "Cl": 31.2}}, "structure": {"cell": {"a": 8.03, "c": 14.343}, "sites": [["Cs", "4a", 0, 0, 0.25], ["Eu", "8h", 0.1579, 0.6579, 0], ["Cl", "4c", 0, 0, 0], ["Cl", "16l", 0.146, 0.646, 0.3759]], "relaxed_in": "r²SCAN+rVV10", "starting_structure": "a calculated one, made by putting other elements into a structure from the Materials Project or the Crystallography Open Database and relaxing it with the learned potential PET-OMat"}, "ground_state": {"method": "r²SCAN+rVV10", "program": "our DFT code", "energy_above_hull_meV_per_atom": 0, "magnetic_order": "ferromagnetic", "kind_of_order_is_decided_in_this_method": false}, "notes_on_the_results": {"notes": ["The remaining notes are on the crystal's structure and ground state.", "The magnetic order is undecided, since the lowest states are too close to rank with confidence."]}, "run_times": {"this_property": ["Our DFT code, r²SCAN+rVV10 single point with Bader charges (16 atoms, 128 k-points, spin-polarised): 75 s on 16 vCPUs (Intel Xeon)."]}}